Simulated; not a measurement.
{"formula": "SnSeS", "space_group": "Pmn2_1", "property": "Bader charges", "method": {"name": "r²SCAN+rVV10, with Bader's analysis of the density", "program": "our DFT code", "known_error": "In our tests on over 100 crystals, our DFT code's and VASP's mean charges of an element differed by 0.01 e in the median, and by about 0.3 e at most, in perchlorates, where our DFT code's match a calculation with all the electrons."}, "notes": ["A Bader charge is not an oxidation state: in a salt it's usually smaller, and in an alloy it also counts how the atoms share the space.", "Our own script averages the atoms' charges, and gives any maximum of the density on a bond between two like atoms of a non-metal or metalloid to those atoms.", "The values leave out spin–orbit coupling."], "caution": "The crystal's structure or ground state is in some doubt; see the notes after the results.", "structure": {"cell": {"a": 3.747, "b": 6.474, "c": 12.253}, "sites": [["Sn", "2a", 0, 0.0751, 0.0003], ["Sn", "2a", 0, 0.4183, 0.5], ["Se", "2a", 0, 0.4114, 0.1304], ["Se", "2a", 0, 0.7552, 0.3696], ["S", "2a", 0, 0.0884, 0.6178], ["S", "2a", 0, 0.7459, 0.8824]], "relaxed_in": "r²SCAN+rVV10", "starting_structure": "a calculated one from the Open Quantum Materials Database"}, "values": {"mean_charges_e": {"Sn": 1.53, "Se": -0.67, "S": -0.86}, "mean_basin_volumes_Å3": {"Sn": 15.5, "Se": 30.8, "S": 27.9}}, "ground_state": {"method": "r²SCAN+rVV10", "program": "our DFT code", "energy_above_hull_meV_per_atom": 5, "magnetic_order": "none"}, "notes_on_the_results": {"notes": ["The remaining notes are on the crystal's structure and ground state.", "At its size, the gap in r²SCAN+rVV10 is typically 20 to 40% too narrow, by our tests, and can be under half the real one."]}, "run_times": {"this_property": ["Our DFT code, r²SCAN+rVV10 single point with Bader charges (12 atoms, 150 k-points): 79 s on 4 vCPUs (Intel Xeon)."]}}